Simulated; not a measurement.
{"formula": "Cs2(HTe)(SeH)", "space_group": "Pm", "property": "orbital make-up of the electronic states", "method": {"name": "r²SCAN+rVV10, with Löwdin's projections of the states", "program": "our DFT code", "known_error": "In our tests on 61 crystals, our DFT code and VASP agreed within 0.05 eV on a centre and 1 point on a share nine times in ten, but another choice of orbitals often changes a share by 10 to 60% of itself, and typically moves a centre by 0.1 eV, or by 0.3 for an early metal's d and 0.7 for a metal's p."}, "notes": ["Our DFT code projects the states on free atoms' orbitals, made orthogonal by Löwdin's method, and our own script averages over energy, so counts and shares are approximate.", "A shell's centre is the mean energy of the middle 80% of its filled states, over all its element's atoms, and its marks are the means around their 10% and 90% points. Its count includes its share of the bonds, so a formally empty shell has one too.", "Energies are from the valence-band top, and states are counted down to −12 eV, or −17 for Cs 5p, Te 5s, Te 5p and Se 4p. A shell may have gaps between its marks, so its centre is a mean and needn't be a level. Weight in a distant band can pull a mark far out, and the centre too.", "The shares of the highest filled and the lowest empty state are means over any states that are degenerate with them. Those within 0.3 eV can differ, since a flatter band nearby can outweigh that state.", "The empty d shell of Cs isn't projected on, so the other atoms' shares take in part of that weight.", "These states are calculated without spin–orbit coupling, which would split Cs 5p, Se 4p and Te 5p.", "The remaining notes are on the crystal's structure and ground state.", "The gap in r²SCAN+rVV10 is typically 20 to 30% too narrow, by our tests.", "With spin–orbit coupling a gap in r²SCAN+rVV10 is usually too narrow, so it needn't be nearer the real one than the gap without."], "caution": "Some of these results are doubtful; see the notes after them.", "values": {"filled_shells": {"Cs 5p": {"electrons_per_atom": 6.0, "centre_eV": -7.95, "lower_mark_eV": -8.1, "upper_mark_eV": -7.8}, "H 1s": {"electrons_per_atom": 0.8, "centre_eV": -4.85, "lower_mark_eV": -10.4, "upper_mark_eV": -3.7}, "Te 5s": {"electrons_per_atom": 1.8, "centre_eV": -9.95, "lower_mark_eV": -10.5, "upper_mark_eV": -4.9}, "Te 5p": {"electrons_per_atom": 4.8, "centre_eV": -1.08, "lower_mark_eV": -3.8, "upper_mark_eV": -0.2}, "Se 4p": {"electrons_per_atom": 4.9, "centre_eV": -1.16, "lower_mark_eV": -4.0, "upper_mark_eV": -0.3}}, "shares_within_0.3_eV_of_the_valence_band_top_percent": {"Te 5p": 62, "Se 4p": 34, "the rest": 4}, "shares_within_0.3_eV_of_the_conduction_band_bottom_percent": {"H 1s": 25, "Te 5p": 24, "Se 4p": 3, "Te 5s": 2, "the rest": 47}, "shares_of_the_highest_filled_state_percent": {"Te 5p": 85, "Se 4p": 12, "the rest": 3}, "shares_of_the_lowest_empty_state_percent": {"Te 5p": 26, "H 1s": 24, "Te 5s": 1, "the rest": 49}}, "structure": {"cell": {"a": 4.905, "b": 5.877, "c": 7.659, "beta": 108.11}, "sites": [["Cs", "1a", 0, 0, 0], ["Cs", "1b", 0.4909, 0.5, 0.4994], ["H", "1a", 0.309, 0, 0.6617], ["H", "1b", 0.2288, 0.5, 0.8601], ["Te", "1a", 0.9916, 0, 0.4981], ["Se", "1b", 0.5071, 0.5, 0.0063]], "relaxed_in": "r²SCAN+rVV10", "starting_structure": "a calculated one from the Open Quantum Materials Database"}, "ground_state": {"method": "r²SCAN+rVV10", "program": "our DFT code", "energy_above_hull_meV_per_atom": 61, "magnetic_order": "none"}, "notes_on_the_results": {"notes": ["The highest energy at which Cs 5p holds most of the states is −7.68 eV, and the next band begins 3.40 eV above that.", "The rest of the states lies in shells that aren't named, such as most elements' outer s, or in no orbital, as between the atoms. At the conduction-band bottom it is so large that the named shells are a poor description. Most metals' empty p shells aren't projected on, so their neighbours' counts and shares take in part of that weight.", "The remaining notes are on the crystal's structure and ground state.", "The crystal's relaxation began in space group P1 with 6 atoms in the primitive cell, and ended within 0.03 Å of the higher symmetry of space group Pm."]}, "run_times": {"this_property": ["Our DFT code, r²SCAN+rVV10 single point with density of states (6 atoms, 120 k-points, 960-point k-mesh for the density of states): 62 s on 16 vCPUs (Intel Xeon)."]}}